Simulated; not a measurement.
{"formula": "Yb2InGe2", "space_group": "P4/mbm", "property": "orbital make-up of the electronic states", "method": {"name": "r²SCAN, with Löwdin's projections of the states", "program": "our DFT code", "known_error": "In our tests on 61 crystals, our DFT code and VASP agreed within 0.05 eV on a centre and 1 point on a share nine times in ten, but another choice of orbitals often changes a share by 10 to 60% of itself, and typically moves a centre by 0.1 eV, or by 0.3 for an early metal's d and 0.7 for a metal's p."}, "notes": ["Our DFT code projects the states on free atoms' orbitals, made orthogonal by Löwdin's method, and our own script averages over energy, so counts and shares are approximate.", "A shell's centre is the mean energy of the middle 80% of its filled states, over all its element's atoms, and its marks are the means around their 10% and 90% points. Its count includes its share of the bonds, so a formally empty shell has one too.", "Energies are from the Fermi level, and states are counted down to −12 eV, or −17 for Yb 5d, In 5s, In 5p, Ge 4s and Ge 4p. A shell may have gaps between its marks, so its centre is a mean and needn't be a level. Weight in a distant band can pull a mark far out, and the centre too.", "Densities of states are of both spins, and are converged to about 5%, except beside narrow peaks and in dips. Those at the Fermi level are averaged over about 0.1 eV, so beside a steep edge they take in its tail.", "The rest of the states lies in shells that aren't named, such as most elements' outer s, or in no orbital, as between the atoms. Most metals' empty p shells aren't projected on, so their neighbours' counts and shares take in part of that weight.", "The d shell of Yb is wide enough to take in part of the neighbours' states, so its weight in the filled states and at the Fermi level can be too high.", "These states are calculated without spin–orbit coupling, which would split In 5p and Yb 4f.", "The remaining notes are on the crystal's structure and ground state.", "r²SCAN binds trivalent Yb too weakly, by about 0.6 eV for each Yb atom beyond its usual error, and divalent YbCl₂ by 0.4, in our tests against measurement. It also puts Yb's filled 4f levels too high, which narrows the gap of a compound of divalent Yb or closes it."], "caution": "The crystal's structure or ground state is in some doubt; see the notes after the results.", "structure": {"cell": {"a": 7.266, "c": 4.288}, "sites": [["Yb", "4g", 0.1754, 0.6754, 0], ["In", "2b", 0, 0, 0.5], ["Ge", "4h", 0.3781, 0.8781, 0.5]], "relaxed_in": "r²SCAN", "starting_structure": "a measured one from the Crystallography Open Database"}, "values": {"filled_shells": {"Yb 5d": {"electrons_per_atom": 1.9, "centre_eV": -3.4, "lower_mark_eV": -9.2, "upper_mark_eV": -0.5}, "Yb 4f": {"electrons_per_atom": 13.7, "centre_eV": -0.31, "lower_mark_eV": -0.4, "upper_mark_eV": -0.2}, "In 5s": {"electrons_per_atom": 0.9, "centre_eV": -5.78, "lower_mark_eV": -9.1, "upper_mark_eV": -1.9}, "In 5p": {"electrons_per_atom": 1.9, "centre_eV": -2.97, "lower_mark_eV": -8.4, "upper_mark_eV": -0.7}, "Ge 4s": {"electrons_per_atom": 1.2, "centre_eV": -8.62, "lower_mark_eV": -10.6, "upper_mark_eV": -4.0}, "Ge 4p": {"electrons_per_atom": 2.8, "centre_eV": -2.7, "lower_mark_eV": -6.3, "upper_mark_eV": -0.8}}, "states_at_the_fermi_level_per_eV_per_atom": 0.88, "mean_states_per_eV_per_atom_in_ranges_from_the_fermi_level": {"−1.5 to 0 eV": 4.07, "−0.3 to 0 eV": 8.6, "0 to 0.3 eV": 0.45, "0 to 1.5 eV": 0.38}, "shares_at_the_fermi_level_percent": {"Yb 4f": 62, "Yb 5d": 17, "Ge 4p": 13, "In 5p": 5, "Ge 4s": 1, "In 5s": 1, "the rest": 1}, "states_at_the_fermi_level_per_eV_per_atom_of_its_element": {"Yb 5d": 0.37, "Yb 4f": 1.37, "In 5s": 0.041, "In 5p": 0.21, "Ge 4s": 0.021, "Ge 4p": 0.29}}, "ground_state": {"method": "r²SCAN", "program": "our DFT code", "energy_above_hull_meV_per_atom": 0, "magnetic_order": "none"}, "notes_on_the_results": {"notes": ["Within 1.5 eV of the Fermi level the density of states, per eV and atom and averaged over about 0.1 eV, is highest (23.44) at −0.30 eV. It stays above half of that from −0.42 to −0.18 eV. Within 1.5 eV of the Fermi level it is lowest (0.26) at +1.40 eV.", "The remaining notes are on the crystal's structure and ground state.", "Spin–orbit coupling takes the ground state's density of states at the Fermi level from 0.88 to 2.92 per eV per atom. So large a change may come from a sharp peak, and is then unreliable."]}, "run_times": {"this_property": ["Our DFT code, r²SCAN single point with density of states (10 atoms, 200 k-points, 1,215-point k-mesh for the density of states): 26 s on 16 vCPUs (AMD EPYC)."]}}